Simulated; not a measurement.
{"formula": "Cs4(O2)F3", "space_group": "C2/c", "property": "electric field gradients and quadrupole couplings", "method": {"name": "r²SCAN+rVV10", "program": "dft", "known_error": "In our tests on 74 crystals, none a known magnet or with a U, 83 quadrupole couplings lay typically 10% from the measured ones, but small ones can be far off, and in four salts with nearly degenerate d orbitals Fe's Mössbauer splittings were mostly 1.6 to 3 times too large."}, "notes": ["The gradients are for atoms at rest. Vzz is the tensor's principal value of largest size. A coupling is the size of eQVzz/h, for the isotope's tabulated quadrupole moment Q (Stone, IAEA, INDC(NDS)-0833, 2021). A site's number counts its element's sites in the structure's order.", "The gradients are those of the magnetic state, whose order, uneven filling of the orbitals or slight distortion can give a site a gradient or an asymmetry that the structure's symmetry forbids. Where it makes a site's atoms differ, the largest is given. An NQR line leaves out the hyperfine field of that order, which would split it.", "The remaining notes are on the crystal's structure and ground state.", "Where the moments lie on non-metals, the gap in r²SCAN+rVV10 can be far narrower than a hybrid functional's.", "r²SCAN+rVV10 can choose the wrong magnetic order, or give one to a crystal that really has none."], "caution": "Some of these results are doubtful; see the notes after them.", "structure": {"cell": {"a": 14.077, "b": 8.763, "c": 7.72, "beta": 110.39}, "sites": [["Cs", "8f", -0.0083, 0.259, -0.0095], ["Cs", "8f", 0.2743, 0.4397, 0.6949], ["O", "8f", 0.2004, 0.2458, 0.954], ["F", "4e", 0, 1.0099, 0.25], ["F", "8f", 0.1411, 0.3691, 0.3261]], "relaxed_in": "r²SCAN+rVV10", "starting_structure": "a calculated one from the Alexandria database"}, "values": {"sites": {"Cs1": {"Vzz_1e21_V_per_m2": -9.55, "asymmetry": 0.57, "isotope": "133Cs", "quadrupole_coupling_size_MHz": 0.792, "highest_NQR_line_MHz": 0.164}, "Cs2": {"Vzz_1e21_V_per_m2": 7.71, "asymmetry": 0.91, "isotope": "133Cs", "quadrupole_coupling_size_MHz": 0.639, "highest_NQR_line_MHz": 0.125}, "O": {"Vzz_1e21_V_per_m2": -24.8, "asymmetry": 0.84, "Vzz_axis": "at 90° to its shortest bond (to O)", "isotope": "17O", "quadrupole_coupling_size_MHz": 15.3, "highest_NQR_line_MHz": 4.16}, "F1": {"Vzz_1e21_V_per_m2": -0.33, "asymmetry": 0.5}, "F2": {"Vzz_1e21_V_per_m2": 0.81, "asymmetry": 0.2}}}, "ground_state": {"method": "r²SCAN+rVV10", "program": "dft", "energy_above_hull_meV_per_atom": 58, "magnetic_order": "ferromagnetic", "kind_of_order_is_decided_in_this_method": false}, "notes_on_the_results": {"notes": ["By Löwdin's projections, O's p orbital along the axis of Vzz holds 1.88 electrons, and the two across it 1.27 each on average. These counts move charge from anions to cations, so they compare only between sites with like neighbours, and to about 0.03 electron. In our tests such counts followed large changes of a gradient, but not always those of about 10%.", "Where the asymmetry is near 1, Vzz's sign and axis say little.", "The remaining notes are on the crystal's structure and ground state.", "The magnetic order is undecided, since the lowest states are too close to rank with confidence.", "The gap depends on the order: in r²SCAN+rVV10 and on the same k-points, another state, with opposed spins and no net moment, has a gap that is 0.08 eV wider."]}, "run_times": {"this_property": ["r²SCAN+rVV10 single point with electric field gradients (18 atoms, 96 k-points, spin-polarised): 54 s on 16 vCPUs (Intel Xeon).", "r²SCAN+rVV10 single point (18 atoms, 96 k-points, spin-polarised): 1.7 min on 16 vCPUs (Intel Xeon).", "Together these used 42 vCPU-minutes."]}}